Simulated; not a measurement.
{"formula": "Ti4NiGe3", "space_group": "I4/mcm", "property": "relaxed structure and formation energy", "method": {"name": "r²SCAN", "program": "dft", "known_error": "On magnetic metals in our tests, it missed measured formation enthalpies by 0.08 eV per atom and volumes by 2% on average. Its competing phases and elements may have used any of our builds. Put on one zero, their energies agreed within 0.13 meV per atom in nine of ten, but about one magnetic run in fifty ended in another state."}, "notes": ["A learned potential took the relaxation's first steps, and DFT finished it. No distortion of lower symmetry was looked for, except any that an order of spins or orbitals brings, so the crystal may be unstable against one.", "The hull is built from a list of measured and predicted phases of these elements, in the same method. Most of those were relaxed by a learned potential and then loosely by DFT, which in a few left the potential's cell as it was.", "In our tests the cohesive energies of 22 transition metals missed by 0.4 eV per atom on average, and a compound carries its elements' errors in proportion.", "The states at the Fermi level are averaged over about 0.1 eV.", "A label such as Ge1 counts that element's sites, in the structure's order.", "The formation energy is relative to ω-Ti (lower in r²SCAN than its usual form), ferromagnetic fcc Ni and diamond Ge.", "Our list of phases has no other structure of this formula, so none was compared.", "r²SCAN can give a metal moments that are too large, or that the real one lacks, and can choose the wrong order."], "caution": "Some of these results are doubtful; see the notes after them.", "values": {"formation_energy_eV_per_atom": -0.643, "energy_above_hull_meV_per_atom": 103, "cohesive_energy_eV_per_atom": 5.02, "band_gap_eV": 0.0, "states_at_fermi_level_per_eV_per_atom": 0.66, "unenhanced_sommerfeld_coefficient_mJ_per_K2_per_mol_of_atoms": 1.55, "density_g_per_cm3": 6.46, "volume_Å3_per_atom": 15.03, "magnetic_order": "ferromagnetic", "kind_of_order_is_decided_in_this_method": false, "net_moment_μB_per_formula_unit": 3.27, "dimensions_of_bonding": 3, "is_polar": false, "nearest_neighbours_Å": {"Ni–Ge": 2.44, "Ge–Ge": 2.48, "Ti–Ge": 2.63}, "neighbours": {"Ti": "6 Ge at 2.63 to 2.85 Å, 7 Ti at 2.70 to 3.31 Å and 2 Ni at 3.12 Å", "Ni": "4 Ge at 2.44 Å, 2 Ni at 2.48 Å and 8 Ti at 3.12 Å", "Ge1": "2 Ge at 2.48 Å and 8 Ti at 2.65 Å", "Ge2": "2 Ni at 2.44 Å and 8 Ti (2 at 2.63, 2 at 2.70 and 4 at 2.85 Å)"}, "lowest_mixture_of_other_formulas": [{"formula": "Ti5Ge3", "space_group": "P6_3/mcm", "share_of_atoms": 0.4, "formation_energy_eV_per_atom": -0.75, "structure_is_from": "the Materials Project"}, {"formula": "TiNiGe", "space_group": "F-43m", "share_of_atoms": 0.375, "formation_energy_eV_per_atom": -0.749, "structure_is_by_analogy": true}, {"formula": "Ti5Ge4", "space_group": "Pnma", "share_of_atoms": 0.225, "formation_energy_eV_per_atom": -0.737, "structure_is_from": "the Materials Project"}], "energy_above_that_mixture_meV_per_atom": 103}, "structure": {"cell": {"a": 9.85, "c": 4.958}, "sites": [["Ti", "16k", 0.0843, 0.2218, 0], ["Ni", "4b", 0, 0.5, 0.25], ["Ge", "4a", 0, 0, 0.25], ["Ge", "8h", 0.1506, 0.6506, 0]], "relaxed_in": "r²SCAN", "before_relaxation": {"source": "a calculated one from the Alexandria database", "space_group": "I4/mcm", "cell": {"a": 9.859, "c": 5.017}, "sites": [["Ti", "16k", 0.0831, 0.22, 0], ["Ni", "4b", 0, 0.5, 0.25], ["Ge", "4a", 0, 0, 0.25], ["Ge", "8h", 0.1521, 0.6521, 0]]}}, "notes_on_the_results": {"notes": ["The magnetic order is undecided, since the lowest states are too close to rank with confidence."]}, "run_times": {"relaxation_and_ground_state": ["The learned potential PET-OMat, first guess at the structure, which DFT may not use (16 atoms): 7 s on 4 vCPUs (Intel Xeon).", "r²SCAN single point, 6 runs (16 atoms): from 20 s (45 k-points, spin-polarised) to 64 s (160 k-points, spin-polarised, light settings) on 4 vCPUs (Intel Xeon), summing to 4.0 min.", "r²SCAN single point, 62 runs (spin-polarised): from 12 s to 2.9 min (both of those: 16 atoms, 160 k-points, light settings) on 16 vCPUs, summing to 52 min.", "r²SCAN relaxation, 3 runs: from 7 s (16 atoms, 160 k-points, 6 steps) to 61 s (32 atoms, 80 k-points, spin-polarised, 5 steps) on 16 vCPUs, summing to 98 s.", "r²SCAN single point, 11 runs (16 atoms, 160 k-points, spin-polarised, light settings): 72 s to 18 min each on 16 vCPUs, summing to 53 min.", "r²SCAN relaxation, 2 runs (16 atoms, 160 k-points, spin-polarised): 3.7 min (5 steps) and 18 min (6 steps) on 16 vCPUs.", "r²SCAN single point with band energies (16 atoms, 360 k-points, bands at 129 k-points, spin-polarised): 70 s on 16 vCPUs (Intel Xeon).", "Together these used 35 vCPU-hours."]}}